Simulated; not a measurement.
{"formula": "Sr3CrN4", "space_group": "Pbca", "property": "band gap under pressure", "method": {"name": "r²SCAN, from cells of slightly less and more volume with the shape and atoms relaxed, at 0 K", "program": "dft", "known_error": "In our tests of r²SCAN on nine mostly stiff crystals without moments, the gap's dE/d ln V was on average 1.0 eV from the measured one and its dE/dP 7 meV per GPa, though a soft crystal's error per GPa can be many times that."}, "notes": ["The remaining notes are on the crystal's structure and ground state.", "The gap in r²SCAN is typically 20 to 30% too narrow, by our tests."], "values": {"gap_slope_with_pressure_meV_per_GPa": 23.6, "gap_slope_with_log_volume_eV": -1.67, "least_direct_gap_slope_with_log_volume_eV": -1.8, "hydrostatic_bulk_modulus_GPa": 70.8}, "structure": {"cell": {"a": 9.559, "b": 11.228, "c": 10.17}, "sites": [["Sr", "8c", 0.0292, 0.1061, 0.1279], ["Sr", "8c", 0.1275, 0.6443, 0.0272], ["Sr", "8c", 0.1971, 0.114, 0.7188], ["Cr", "8c", 0.1957, 0.1117, 0.4016], ["N", "8c", 0.0694, 0.011, 0.3464], ["N", "8c", 0.1205, 0.221, 0.497], ["N", "8c", 0.1886, 0.5338, 0.5024], ["N", "8c", 0.2143, 0.6728, 0.2692]], "relaxed_in": "r²SCAN", "starting_structure": "a measured one from the Crystallography Open Database"}, "ground_state": {"method": "r²SCAN", "program": "dft", "energy_above_hull_meV_per_atom": 0, "band_gap_eV": 1.85, "magnetic_order": "none"}, "notes_on_the_results": {"notes": ["With 2% less and more volume (steps of 0.02 in ln V), and the shape and atoms relaxed, the pressure changes by +1.50 and −1.34 GPa, which is a bulk modulus of 70.8 GPa. Each 1% of volume changes a by 0.30%, b by 0.49% and c by 0.21%.", "The r²SCAN gap changes by +32 meV when squeezed and by −35 meV when stretched, so dE/d ln V is −1.67 eV and dE/dP is 23.6 meV per GPa.", "The least direct gap changes by +35 meV when squeezed and by −37 meV when stretched, so its dE/d ln V is −1.80 eV and its dE/dP is 25.4 meV per GPa."]}, "run_times": {"this_property": ["r²SCAN relaxation in a fixed cell, 8 runs (64 atoms, 36 k-points): from 54 s (3 steps) to 83 s (5 steps) on 16 vCPUs (AMD EPYC), summing to 8.6 min.", "r²SCAN single point with band energies, 3 runs (64 atoms, 8 k-points): from 61 s (bands at 64 k-points) to 85 s (bands at 65 k-points) on 16 vCPUs (AMD EPYC), summing to 3.6 min.", "Together these used 3.3 vCPU-hours."]}}